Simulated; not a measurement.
{"formula": "ZrZn11", "space_group": "I4_1/amd", "property": "relaxed structure and formation energy", "method": {"name": "r²SCAN", "program": "dft", "known_error": "On alloys and other crystals with few anions or none in our tests, it missed measured formation enthalpies by 0.05 eV per atom and volumes by 1.5% on average. Its competing phases and elements may have used any of our builds. Put on one zero, their energies agreed within 0.13 meV per atom in nine of ten, but about one magnetic run in fifty ended in another state."}, "notes": ["A learned potential took the relaxation's first steps, and DFT finished it. No distortion of lower symmetry was looked for, except any that an order of spins or orbitals brings, so the crystal may be unstable against one.", "The hull is built from a list of measured and predicted phases of these elements, in the same method. Most of those were relaxed by a learned potential and then loosely by DFT, which in a few left the potential's cell as it was.", "In our tests the cohesive energies of 22 transition metals missed by 0.4 eV per atom on average, and a compound carries its elements' errors in proportion.", "The states at the Fermi level are averaged over about 0.1 eV.", "A label such as Zn1 counts that element's sites, in the structure's order.", "The formation energy is relative to ω-Zr (lower in r²SCAN than its usual form) and hcp Zn.", "Our list of phases has no other structure of this formula, so none was compared."], "structure": {"origin_choice": 2, "cell": {"a": 10.289, "c": 6.653}, "sites": [["Zr", "4a", 0, 0.75, 0.125], ["Zn", "4b", 0, 0.25, 0.375], ["Zn", "8d", 0, 0, 0.5], ["Zn", "32i", 0.1205, 0.0464, 0.1739]], "relaxed_in": "r²SCAN", "before_relaxation": {"source": "a calculated one from the Alexandria database", "space_group": "I4_1/amd", "origin_choice": 2, "cell": {"a": 10.407, "c": 6.795}, "sites": [["Zr", "4a", 0, 0.75, 0.125], ["Zn", "4b", 0, 0.25, 0.375], ["Zn", "8d", 0, 0, 0.5], ["Zn", "32i", 0.1201, 0.0461, 0.1725]]}}, "values": {"formation_energy_eV_per_atom": -0.115, "energy_above_hull_meV_per_atom": 45, "cohesive_energy_eV_per_atom": 1.94, "band_gap_eV": 0.0, "states_at_fermi_level_per_eV_per_atom": 0.23, "unenhanced_sommerfeld_coefficient_mJ_per_K2_per_mol_of_atoms": 0.55, "density_g_per_cm3": 7.64, "volume_Å3_per_atom": 14.67, "magnetic_order": "none", "dimensions_of_bonding": 3, "is_polar": false, "nearest_neighbours_Å": {"Zn–Zn": 2.48, "Zr–Zn": 3.14}, "neighbours": {"Zr": "22 Zn at 3.14 to 3.58 Å", "Zn1": "12 Zn (4 at 2.70 and 8 at 2.78 Å) and 2 Zr at 3.33 Å", "Zn2": "10 Zn (4 at 2.53, 4 at 2.54 and 2 at 2.70 Å) and 2 Zr at 3.58 Å", "Zn3": "10 Zn at 2.48 to 2.94 Å and 2 Zr at 3.14 and 3.31 Å"}, "lowest_mixture_of_other_formulas": [{"formula": "ZrZn12", "space_group": "I4/mmm", "share_of_atoms": 0.825, "formation_energy_eV_per_atom": -0.151, "structure_is_from": "Alexandria"}, {"formula": "Zr5Zn39", "space_group": "C2/m", "share_of_atoms": 0.175, "formation_energy_eV_per_atom": -0.203, "structure_is_from": "the Materials Project"}], "energy_above_that_mixture_meV_per_atom": 45}, "notes_on_the_results": {"notes": ["The relaxed crystal is itself among the listed phases, one from Alexandria.", "No lower state came from starting with parallel or opposed spins."]}, "run_times": {"relaxation_and_ground_state": ["The learned potential PET-MAD, first guess at the structure, which DFT may not use (24 atoms): 13 s on 4 vCPUs (Intel Xeon).", "r²SCAN single point, 9 runs: from 16 s (24 atoms, 6×6×6 k-mesh, light settings) to 61 s (24 atoms, 96 k-points, spin-polarised, light settings) on 4 vCPUs, summing to 5.7 min.", "r²SCAN single point (48 atoms, 108 k-points, spin-polarised, light settings): 4 s on one H100 GPU.", "r²SCAN single point (48 atoms, 108 k-points, spin-polarised, light settings): 49 s on 16 vCPUs (AMD EPYC).", "r²SCAN relaxation (24 atoms, 108 k-points, 4 steps): 22 s on 4 vCPUs (AMD EPYC 9R45).", "r²SCAN single point with band energies (24 atoms, 160 k-points, bands at 81 k-points): 44 s on 4 vCPUs (AMD EPYC 9R45).", "Together these used 41 vCPU-minutes and 4 s of an H100."]}}